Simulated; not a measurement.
{"formula": "LaCeBr6", "space_group": "P-6", "property": "band gap", "method": {"name": "HSE06, without phonons or spin–orbit coupling", "program": "dft", "known_error": "We have no test on such magnets, and in our tests on 44 magnetic insulators of 3d metals HSE06 missed the measured gap by 0.7 eV on average."}, "notes": ["The least direct gap is taken within one spin.", "The remaining notes are on the crystal's structure and ground state.", "r²SCAN+U can choose the wrong magnetic order, or give one to a crystal that really has none."], "caution": "The crystal's structure or ground state is in some doubt; see the notes after the results.", "structure": {"cell": {"a": 8.078, "c": 4.472}, "sites": [["La", "1a", 0, 0, 0], ["Ce", "1d", "1/3", "2/3", 0.5], ["Br", "3j", 0.0565, 0.4224, 0], ["Br", "3k", 0.2797, 0.2469, 0.5]], "relaxed_in": "r²SCAN+U (U = 1 eV on Ce)", "starting_structure": "a calculated one from the Open Quantum Materials Database"}, "values": {"band_gap_eV": 4.32, "gap_type": "indirect", "valence_top_at": "Γ", "conduction_bottom_at": "A", "least_direct_gap_eV": 4.38, "least_direct_gap_at": "Γ", "sizes_of_the_largest_moments_within_atomic_spheres_μB": {"Ce": 0.99}}, "ground_state": {"method": "r²SCAN+U", "program": "dft", "energy_above_hull_meV_per_atom": 0, "band_gap_eV": 1.95, "magnetic_order": "ferromagnetic", "kind_of_order_is_decided_in_this_method": false}, "notes_on_the_results": {"notes": ["Both edges belong to the majority spin.", "The remaining notes are on the crystal's structure and ground state.", "The magnetic order is undecided, since the lowest states are too close to rank with confidence.", "The gap depends on the order: in r²SCAN+U and on the same k-points, another state, with opposed spins and no net moment, has a gap that is 0.07 eV wider."]}, "run_times": {"this_property": ["HSE06 single point with band energies (8 atoms, 36 k-points, bands at 2 k-points, spin-polarised): 7.5 min on 16 vCPUs (Intel Xeon)."]}}